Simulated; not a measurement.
{"formula": "SiC", "space_group": "P6_3mc", "property": "infrared spectrum", "method": {"name": "r²SCAN, from the harmonic vibrations at Γ and the Born charges", "program": "dft", "known_error": "In our tests of r²SCAN on 200 measured infrared and Raman lines of 41 crystals, half of the frequencies were within 1.6% and nine in ten within 7%, soft ones worst, but no intensity was compared with a measurement."}, "notes": ["By symmetry, the optical modes are 8E2, seen in Raman spectra alone; 7A1 + 7E1, seen in both Raman and infrared spectra; and 8B1, seen in neither.", "Only a few kinds of bond are examined in naming a mode's motion, so it may also stretch others.", "The lines are at their harmonic, transverse frequencies. Stability away from Γ wasn't calculated. Intensities are areas, averaged over directions and for a mole of the formula as it's written. A relative one has the largest as 100, and is null where symmetry forbids the line. Brackets give the direction of the field that is absorbed. Only the main shares of the kinetic energy are given.", "The remaining notes are on the crystal's structure and ground state.", "The gap in r²SCAN is typically 20 to 30% too narrow, by our tests."], "caution": "The crystal's structure or ground state is in some doubt; see the notes after the results.", "values": {"infrared_active_lines": 14, "strongest_line_cm-1": 800, "its_intensity_km_per_mol": 1697, "total_intensity_km_per_mol": 2581, "highest_polar_longitudinal_frequency_cm-1": 978, "lines": [{"frequency_cm-1": 115, "symmetry": "E2", "relative_intensity": null, "raman_active": true, "kinetic_energy": "Si 71%, C 29%"}, {"frequency_cm-1": 118, "symmetry": "E2", "relative_intensity": null, "raman_active": true, "kinetic_energy": "Si 71%, C 29%"}, {"frequency_cm-1": 202, "symmetry": "E1 (⊥ c)", "relative_intensity": 0, "raman_active": true, "kinetic_energy": "Si 73%, C 27%"}, {"frequency_cm-1": 206, "symmetry": "E1 (⊥ c)", "relative_intensity": 0, "raman_active": true, "kinetic_energy": "Si 73%, C 27%"}, {"frequency_cm-1": 217, "symmetry": "B1", "relative_intensity": null, "raman_active": false, "kinetic_energy": "Si 71%, C 29%"}, {"frequency_cm-1": 218, "symmetry": "B1", "relative_intensity": null, "raman_active": false, "kinetic_energy": "Si 71%, C 29%"}, {"frequency_cm-1": 253, "symmetry": "E2", "relative_intensity": null, "raman_active": true, "kinetic_energy": "Si 74%, C 26%"}, {"frequency_cm-1": 257, "symmetry": "E2", "relative_intensity": null, "raman_active": true, "kinetic_energy": "Si 74%, C 26%"}, {"frequency_cm-1": 272, "symmetry": "E1 (⊥ c)", "relative_intensity": 0, "raman_active": true, "kinetic_energy": "Si 75%, C 25%"}, {"frequency_cm-1": 407, "symmetry": "A1 (∥ c)", "relative_intensity": 0, "raman_active": true, "kinetic_energy": "Si 76%, C 24%"}, {"frequency_cm-1": 412, "symmetry": "A1 (∥ c)", "relative_intensity": 0, "raman_active": true, "kinetic_energy": "Si 75%, C 25%"}, {"frequency_cm-1": 552, "symmetry": "B1", "relative_intensity": null, "raman_active": false, "kinetic_energy": "Si 87%"}, {"frequency_cm-1": 558, "symmetry": "B1", "relative_intensity": null, "raman_active": false, "kinetic_energy": "Si 87%"}, {"frequency_cm-1": 618, "symmetry": "A1 (∥ c)", "relative_intensity": 0, "raman_active": true, "kinetic_energy": "Si 100%"}, {"frequency_cm-1": 769, "symmetry": "E1 (⊥ c)", "relative_intensity": 0, "raman_active": true, "kinetic_energy": "C 74%, Si 26%", "motion": "stretches Si–C"}, {"frequency_cm-1": 770, "symmetry": "E2", "relative_intensity": null, "raman_active": true, "kinetic_energy": "C 74%, Si 26%", "motion": "stretches Si–C"}, {"frequency_cm-1": 777, "symmetry": "E2", "relative_intensity": null, "raman_active": true, "kinetic_energy": "C 75%, Si 25%", "motion": "stretches Si–C"}, {"frequency_cm-1": 782, "symmetry": "E1 (⊥ c)", "relative_intensity": 0, "raman_active": true, "kinetic_energy": "C 73%, Si 27%", "motion": "stretches Si–C"}, {"frequency_cm-1": 786, "symmetry": "E1 (⊥ c)", "relative_intensity": 0, "raman_active": true, "kinetic_energy": "C 73%, Si 27%", "motion": "stretches Si–C"}, {"frequency_cm-1": 792, "symmetry": "A1 (∥ c)", "relative_intensity": 52, "raman_active": true, "kinetic_energy": "C 70%, Si 30%", "motion": "stretches Si–C"}, {"frequency_cm-1": 794, "symmetry": "E2", "relative_intensity": null, "raman_active": true, "kinetic_energy": "C 71%, Si 29%", "motion": "stretches Si–C"}, {"frequency_cm-1": 795, "symmetry": "E2", "relative_intensity": null, "raman_active": true, "kinetic_energy": "C 71%, Si 29%", "motion": "stretches Si–C"}, {"frequency_cm-1": 800, "symmetry": "E1 (⊥ c)", "relative_intensity": 100, "raman_active": true, "kinetic_energy": "C 70%, Si 30%", "motion": "stretches Si–C"}, {"frequency_cm-1": 845, "symmetry": "A1 (∥ c)", "relative_intensity": 0, "raman_active": true, "kinetic_energy": "C 100%", "motion": "stretches Si–C"}, {"frequency_cm-1": 875, "symmetry": "B1", "relative_intensity": null, "raman_active": false, "kinetic_energy": "C 87%", "motion": "stretches Si–C"}, {"frequency_cm-1": 878, "symmetry": "B1", "relative_intensity": null, "raman_active": false, "kinetic_energy": "C 87%", "motion": "stretches Si–C"}, {"frequency_cm-1": 925, "symmetry": "A1 (∥ c)", "relative_intensity": 0, "raman_active": true, "kinetic_energy": "C 75%, Si 25%", "motion": "stretches Si–C"}, {"frequency_cm-1": 929, "symmetry": "A1 (∥ c)", "relative_intensity": 0, "raman_active": true, "kinetic_energy": "C 76%, Si 24%", "motion": "stretches Si–C"}, {"frequency_cm-1": 959, "symmetry": "B1", "relative_intensity": null, "raman_active": false, "kinetic_energy": "C 71%, Si 29%", "motion": "stretches Si–C"}, {"frequency_cm-1": 965, "symmetry": "B1", "relative_intensity": null, "raman_active": false, "kinetic_energy": "C 71%, Si 29%", "motion": "stretches Si–C"}]}, "measured": ["Measured on SiC (3C, F-43m): zone-centre LO phonon 972 cm⁻¹ (bulk value).", "Measured on SiC (3C, F-43m): zone-centre LO phonon 971 cm⁻¹ (single crystal, 298 K, Raman)."], "structure": {"cell": {"a": 3.079, "c": 20.137}, "sites": [["Si", "2a", 0, 0, 0], ["Si", "2b", "1/3", "2/3", 0.1249], ["Si", "2b", "1/3", "2/3", 0.3751], ["Si", "2b", "1/3", "2/3", 0.75], ["C", "2a", 0, 0, 0.0938], ["C", "2b", "1/3", "2/3", 0.2186], ["C", "2b", "1/3", "2/3", 0.4688], ["C", "2b", "1/3", "2/3", 0.844]], "relaxed_in": "r²SCAN", "starting_structure": "a measured one from the Crystallography Open Database"}, "ground_state": {"method": "r²SCAN", "program": "dft", "energy_above_hull_meV_per_atom": 0, "magnetic_order": "none"}, "notes_on_the_results": {"notes": ["The Born charges, as means over directions and each element's atoms, are 2.72 for Si and −2.72 for C.", "The remaining notes are on the crystal's structure and ground state.", "One structure of this formula that might lie lower, SiC (a second form in space group R3m, with 98 atoms in its primitive cell), went uncalculated, so the energy above the hull may be too low."]}, "run_times": {"this_property": ["r²SCAN DFPT Γ-point phonons, permittivity and Born charges with their ground state (16 atoms, 128 k-points, further k-points of its own for the field's response): 30 s on 16 vCPUs (AMD EPYC)."]}}